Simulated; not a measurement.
{"formula": "ZnInGaTe2Se2", "space_group": "C2", "property": "Raman spectrum", "method": {"name": "harmonic modes at Γ, from force constants by displacements in r²SCAN+rVV10, and Born charges and Raman tensors by perturbation theory in r²SCAN, with Placzek's formula for a powder's areas at 532 nm and 300 K, off resonance", "program": "The DFT code, with our own scripts for the modes, their symmetries and their areas", "known_error": "In our tests on 40 insulators, half of 110 measured Raman lines were met within 1.4%, and nine in ten within 7%; the line of largest area was the one that is measured strongest in 8 of 10 crystals (whose spectra we took from memory), and no efficiency was set against a measured one."}, "notes": ["Strongest means of largest area. Widths aren't calculated, and a narrow line may stand taller.", "Only a few kinds of bond are examined in naming a mode's motion, so it may also stretch others.", "The values leave out spin–orbit coupling.", "The remaining notes are on the crystal's structure and ground state.", "The gap in r²SCAN+rVV10 is typically 20 to 30% too narrow, by our tests.", "With spin–orbit coupling a gap in r²SCAN+rVV10 is usually too narrow, so it needn't be nearer the real one than the gap without."], "caution": "Some of these results are doubtful; see the notes after them.", "values": {"lines_allowed_by_symmetry": 18, "strongest_line_cm-1": 101, "strongest_line_percent_of_area": 30, "strongest_line_efficiency_1e-9_per_cm_per_sr": 4300, "total_efficiency_1e-9_per_cm_per_sr": 15000, "lines": [{"frequency_cm-1": 58, "symmetry": "B", "area_percent_of_strongest": 26, "kinetic_energy_and_motion": "Te 49%, In 24%"}, {"frequency_cm-1": 69, "symmetry": "B", "area_percent_of_strongest": 30, "kinetic_energy_and_motion": "Se 46%, In 17%, Te 16%"}, {"frequency_cm-1": 71, "symmetry": "A", "area_percent_of_strongest": 12, "kinetic_energy_and_motion": "In 35%, Te 29%, Zn 26%"}, {"frequency_cm-1": 77, "symmetry": "B", "area_percent_of_strongest": 1, "kinetic_energy_and_motion": "Te 53%, Zn 17%"}, {"frequency_cm-1": 86, "symmetry": "B", "area_percent_of_strongest": 5, "kinetic_energy_and_motion": "Se 43%, Zn 29%, In 17%"}, {"frequency_cm-1": 101, "symmetry": "A", "area_percent_of_strongest": 100, "kinetic_energy_and_motion": "Te 74%, Ga 21%"}, {"frequency_cm-1": 125, "symmetry": "A", "area_percent_of_strongest": 69, "kinetic_energy_and_motion": "Se 77%"}, {"frequency_cm-1": 150, "symmetry": "A", "area_percent_of_strongest": 50, "kinetic_energy_and_motion": "Te 61%, Se 30%"}, {"frequency_cm-1": 163, "symmetry": "A", "area_percent_of_strongest": 13, "kinetic_energy_and_motion": "Te 63%, Se 22%"}, {"frequency_cm-1": 164, "symmetry": "B", "area_percent_of_strongest": 5, "kinetic_energy_and_motion": "Zn 62%, Te 28%"}, {"frequency_cm-1": 173, "symmetry": "B", "area_percent_of_strongest": 1, "kinetic_energy_and_motion": "In 47%, Te 45%"}, {"frequency_cm-1": 186, "symmetry": "B", "area_percent_of_strongest": 6, "kinetic_energy_and_motion": "Zn 44%, Se 38%; stretches Zn–Se"}, {"frequency_cm-1": 196, "symmetry": "A", "area_percent_of_strongest": 3, "kinetic_energy_and_motion": "Zn 35%, Se 31%, In 27%"}, {"frequency_cm-1": 198, "symmetry": "B", "area_percent_of_strongest": 3, "kinetic_energy_and_motion": "Se 61%, In 27%"}, {"frequency_cm-1": 203, "symmetry": "A", "area_percent_of_strongest": 4, "kinetic_energy_and_motion": "Ga 46%, Se 44%; stretches Ga–Se"}, {"frequency_cm-1": 209, "symmetry": "A", "area_percent_of_strongest": 5, "kinetic_energy_and_motion": "Se 58%, Zn 17%"}, {"frequency_cm-1": 220, "symmetry": "B", "area_percent_of_strongest": "<1", "kinetic_energy_and_motion": "Ga 74%, Te 25%"}, {"frequency_cm-1": 237, "symmetry": "B", "area_percent_of_strongest": 1, "kinetic_energy_and_motion": "Ga 59%, Se 41%; stretches Ga–Se"}], "optical_modes_by_where_symmetry_allows_them": {"Raman and infrared": "8A + 10B"}, "mean_electronic_permittivity": 7.8}, "structure": {"cell": {"a": 8.259, "b": 11.351, "c": 5.954, "beta": 133.82}, "sites": [["Zn", "2a", 0, 0, 0], ["In", "2a", 0, 0.503, 0], ["Ga", "2b", 0, 0.7655, 0.5], ["Te", "4c", 0.2184, 0.1463, 0.4764], ["Se", "4c", 0.2372, 0.8701, 0.9943]], "relaxed_in": "r²SCAN+rVV10", "starting_structure": "a calculated one from the Open Quantum Materials Database"}, "ground_state": {"method": "r²SCAN+rVV10", "program": "dft", "energy_above_hull_meV_per_atom": 28, "magnetic_order": "none"}, "notes_on_the_results": {"notes": ["The line at 125 cm⁻¹ is 69% as strong as the strongest, so the calculation's error could make them change places.", "In the vibration at 101 cm⁻¹, with the largest move of an atom taken as 0.1 Å, the first-order changes of length include +0.02 Å for Ga–Se (2.43 Å long), +0.03 Å for Zn–Te (2.64 Å long) and +0.02 Å for In–Te (2.78 Å long).", "With a least direct gap of only 1.35 eV in r²SCAN+rVV10, the Raman strengths are rough, and in our test a gap of 1.2 eV gave ZnO the wrong strongest line. They grow fast as a gap narrows, so any error in the gap shows in them, and a laser of 2.33 eV that is near the real gap, or above it, gives other strengths, by resonance.", "Polar modes are given at their transverse frequencies, with only the Raman area that is scattered within about 15 cm⁻¹ of those. Their longitudinal and oblique waves scatter at other frequencies, up to 250 cm⁻¹, and are left out of the lines, the total and the shares.", "A separate calculation of its harmonic spectrum, by frozen waves, found no imaginary mode at its own wavevectors."]}, "run_times": {"this_property": ["r²SCAN+rVV10 finite-difference Γ-point phonons with their ground state (7 atoms, 128 k-points): 1.7 min on 16 vCPUs (AMD EPYC).", "r²SCAN DFPT permittivity and Born charges with their ground state (7 atoms, 128 k-points, 432-point k-mesh for the density and further k-points of its own for the field's response): 72 s on 16 vCPUs (AMD EPYC).", "r²SCAN DFPT Raman tensors and χ⁽²⁾ with their ground state (7 atoms, 4×4×4 k-mesh, 9×9×9 k-mesh for the density and further k-points of its own for the field's response): 6.6 min on 16 vCPUs (AMD EPYC).", "Together these used 2.5 vCPU-hours."]}}